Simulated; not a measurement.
{"formula": "Y2O3", "space_group": "Ia-3", "property": "barrier to an ion's migration", "of": {"ion": "Y", "charge": 3, "mechanism": "vacancy", "path": "the easiest"}, "method": {"name": "r²SCAN in a supercell, on paths from nudged elastic bands in the learned potential PET-MAD", "program": "Our DFT code, with UPET 0.3.1 and ASE 3.30 for the paths"}, "notes": ["The barrier is the least energy, above the lowest form of one isolated vacancy, at which the hops that were found join into an endless path. The energy to make the vacancy, its binding to other defects, and zero-point motion are left out.", "The supercell has 80 atoms and repeats every 10.6 Å, with the crystal's lattice held. The vacancy is made by removing Y³⁺, against a uniform background charge, so no polaron goes with it. A real vacancy may take a lower charge than that.", "The potential's own values and the size corrections come from structures that the learned potential PET-MAD relaxed and DFT didn't. The potential was trained on r²SCAN, and has no notion of charge.", "Each energy has its own size correction, for the strain between the defect and its periodic copies, which the potential finds in a cell of 320 atoms. By a sum over point charges, the charge's interaction with its copies makes the barrier too high by about 1.3 eV divided by the static permittivity, which wasn't calculated.", "An element's sites are numbered in the order in which the structure lists them.", "The search follows a limited number of forms and hops, and can miss a lower path.", "Fixed settings of the search for hops, unless a run says otherwise: BFGS relaxes the defect's forms to 0.015 eV/Å or for 150 steps, whichever comes first. A band starts with 5 to 9 images between its ends, and has springs of 1 eV/Å² and the improved tangent. FIRE moves it to 0.3 eV/Å or for 25 steps, and then, with its top image climbing and looser limits for the others, to 0.04 eV/Å or for 80 steps. A band that passes a resting place is split there. A top image that hasn't settled is then moved on its own, by BFGS. A hop is given up if its ends relax to other places, if over 0.12 eV/Å is left on its top image, or if an atom jumps over 2.2 Å between images. In a larger cell BFGS relaxes each form and saddle to 0.01 eV/Å or for 110 steps, with a saddle kept from moving along its band. Any band still running 120 minutes into the search is stopped, and so is any relaxation at 180 minutes.", "Fixed settings of DFT's correction of a hop: it takes up to 10 quasi-Newton steps, which start from the potential's force constants and move no atom over 0.2 Å. They end once the next is predicted to change the energy by under 0.02 eV, or 0.06 after the last that is allowed, and that change is added. A saddle whose first forces reach 0.15 eV/Å (rms) is also tested by a step off it, if any step is left.", "The remaining notes are on the crystal's structure and ground state.", "The gap in r²SCAN is typically 20 to 30% too narrow, by our tests."], "caution": "The crystal's structure or ground state is in some doubt; see the notes after the results.", "values": {"barrier_eV": 2.41, "path_crosses_the_crystal": "in all three directions", "hops_calculated_in_DFT": [{"between": "Y1 and Y2", "length_Å": 4.0, "saddle_above_the_lowest_form_eV": 2.41}, {"between": "Y2 and Y2", "length_Å": 4.02, "saddle_above_the_lowest_form_eV": 2.59}], "neighbours_of_the_moving_ion": {"at_the_limiting_saddle": "3 O at 2.01 to 2.19 Å", "nearest_other_atom_there": "O at 2.81 Å", "nearest_O_there_had_they_not_moved": "1.75 to 2.23 Å", "nearest_O_when_it_is_on_its_lattice_site": "6 at 2.25 to 2.33 Å"}, "size_correction_in_the_barrier_eV": -0.07, "by_the_learned_potential_alone": {"barrier_eV": 2.36, "energies_along_the_limiting_hop_without_size_correction_eV": [0.0, 0.53, 1.77, 2.42, 2.06, 2.26, 1.79, 0.67, 0.2], "limiting_hop_bows_by_Å": 0.7}}, "structure": {"cell": {"a": 10.61}, "sites": [["Y", "8a", 0, 0, 0], ["Y", "24d", 0.2826, 0, 0.25], ["O", "48e", 0.0983, 0.1408, 0.6299]], "relaxed_in": "r²SCAN", "starting_structure": "a measured one from the Crystallography Open Database"}, "ground_state": {"method": "r²SCAN", "program": "our DFT code", "energy_above_hull_meV_per_atom": 0, "magnetic_order": "none"}, "notes_on_the_results": {"notes": ["As the potential relaxes it, without DFT, the vacancy is lowest at Y1. It is 0.27 eV higher at Y2.", "In the potential, and before any correction for the cell's size, the limiting hop has a resting place on the way, 0.36 eV below the saddle.", "On the potential's vacancy and saddle, r²SCAN found forces of 0.09 eV/Å (rms). Relaxing them in r²SCAN moved atoms by up to 0.05 Å. That took 1 step for the vacancy and 1 step for the saddle.", "In the supercell the potential has 2.42 eV for the saddle that limits its own easiest path, and on the same structures, with no atom moved, a second potential, PET-OMat, has 2.31 eV.", "The remaining notes are on the crystal's structure and ground state.", "Only estimates put some other structures of this formula higher, so one may still be lower. They rest partly on a stored DFT result in ABINIT's r²SCAN, shifted by a fit to the scale of our DFT code's r²SCAN, and partly on structures that a learned potential relaxed, and DFT didn't."]}, "run_times": {"this_property": ["The learned potential PET-MAD, relaxations and nudged elastic bands for a vacancy's hops (79 atoms, at least 4 paths, minima and saddles relaxed again with 319 atoms): 9.4 min on 16 vCPUs (AMD EPYC).", "The learned potential PET-MAD, finite-difference Hessian to precondition DFT's steps, 3 runs (79 atoms): 68 to 80 s each on 4 vCPUs (AMD EPYC), summing to 3.7 min.", "Our DFT code, r²SCAN single point, 6 runs (79 atoms, 1 k-point, charged cell): 34 to 46 s each on 4 vCPUs (Intel Xeon), summing to 4.1 min.", "Together these used 3.0 vCPU-hours."]}}